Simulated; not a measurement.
{"formula": "Ti4C", "space_group": "R-3m", "property": "plasma frequency and Fermi velocity", "method": {"name": "r²SCAN", "program": "The DFT code and BoltzTraP2 26.3.1", "known_error": "In our tests on 28 metals, its plasma frequencies missed the measured ones by 13% in the median and were mostly too high, most of all in the magnets Fe and FeSn, at 1.7 and 2.6 times the measured."}, "notes": ["BoltzTraP2 interpolated the bands from 1924 irreducible k-points. The sums over the Fermi surface are at 300 K, without spin–orbit coupling, averaged over magnetic domains. The plasma frequency is Drude's, unscreened. All electrons are taken to have one mean free path λ, which isn't calculated. Correlations that make electrons heavier are left out.", "These are the figures of the magnetic order that is given, and can change much with that order."], "caution": "The crystal's structure or ground state is in some doubt; see the notes after the results.", "values": {"plasma_frequency_eV": 2.84, "rms_fermi_velocity_1e5_m_per_s": 2.39, "resistivity_times_mean_free_path_1e-16_ohm_m2": 15.3, "lowest_plasma_frequency_eV": 2.11, "highest_plasma_frequency_eV": 3.14, "resistivity_times_mean_free_path_along_best_axis_1e-16_ohm_m2": 12.8, "resistivity_times_mean_free_path_along_worst_axis_1e-16_ohm_m2": 25.1}, "structure": {"cell": {"a": 3.009, "c": 28.856}, "sites": [["Ti", "6c", 0, 0, 0.2057], ["Ti", "6c", 0, 0, 0.3744], ["C", "3a", 0, 0, 0]], "relaxed_in": "r²SCAN", "starting_structure": "a calculated one from the Alexandria database"}, "ground_state": {"method": "r²SCAN", "program": "dft", "energy_above_hull_meV_per_atom": 80, "magnetic_order": "antiferromagnetic"}, "notes_on_the_results": {"notes": ["The plasma frequency is 3.14 eV in the ab plane and 2.11 along c, with a root mean square of 2.84. On their own k-mesh, these sums have 0.81 states per eV and atom at the Fermi level.", "The resistivity times λ is 12.8 × 10⁻¹⁶ Ω m² in the ab plane and 25.1 along c, with a harmonic mean of 15.3.", "The remaining notes are on the crystal's structure and ground state.", "The crystal's relaxation began in space group C2/m with 5 atoms in the primitive cell, and ended within 0.03 Å of the higher symmetry of space group R-3m.", "DFT often gives a metal weak moments that the real one lacks, so this one's may not be real.", "In its magnetic order, a distortion strains the crystal by up to 0.3%, which is averaged out in the structure that is given."]}, "run_times": {"this_property": ["r²SCAN single point with band energies, 7 runs (10 atoms, 640 k-points, spin-polarised): from 35 s (bands at 242 k-points) to 66 s (bands at 642 k-points) on 16 vCPUs (AMD EPYC), summing to 5.2 min.", "BoltzTraP2, band interpolation and Boltzmann transport, 3 runs (10 atoms, 18 bands): from 9 s (242 irreducible k-points) to 27 s (1,924 irreducible k-points) on 4 vCPUs (AMD EPYC), summing to 47 s.", "Together these used 86 vCPU-minutes."]}}